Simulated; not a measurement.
{"step": "MoOCl3* → MoCl3* + O*", "face": "Mo(110)", "about": "Part of a network of reactions for the thermal atomic layer deposition of Mo on itself. The slab was cut from the crystal at rev-vdW-DF2's lattice (a = 3.149 Å), and is 6.7 Å thick, with its lowest 50% of atoms held. In rev-vdW-DF2's tests of this slab with Cl, CO and an adatom, a finer k-mesh than the energies' moved an energy of adsorption by up to 0.03 eV (1.5%), a wider cell (where the site was the same) by 0.02 eV (0.8%), and more held layers by 0.02 eV (0.9%), where the percentages are of those energies' mean size. ", "method": "Plane-wave PAW DFT in our DFT code. rev-vdW-DF2 made the structures and vibrations, from starts that learned potentials proposed, and r²SCAN+rVV10, optB88-vdW and RPBE are single points on those structures. optB88-vdW is close kin to rev-vdW-DF2, so their agreement shows little, and RPBE has no dispersion, so it binds large fragments too weakly. A star marks what is adsorbed. Each fragment is alone in its cell on a clean face, where a film that grows is crowded and rough. Energies are electronic, with no zero-point energy unless they say so. The slab is Mo64, with its lowest 32 atoms held, in a cell of 1.12 nm² by 22.5 Å, with a dipole correction. Its k-mesh is 2×2 shifted for structures and 3×3 for energies, which are extrapolated from a Gaussian smearing of 0.2 eV. Each energy had a search for lower electronic states. rev-vdW-DF2's also tested for a magnet, and the other methods have spin only where it found one. Wavenumbers are with the slab held still, so by the reduced mass the stretch of a bond to one of its atoms is too low, by up to about half where that atom is much the lighter. Reactants and products are each at their lowest found, and apart, from runs that aren't among those timed here. For a metal complex that any cycle doses, a whole silane, H2, O2, O3 and N2O, that is only among the forms in which it lands from the gas. Free molecules and solids were relaxed in rev-vdW-DF2 too, in cells and meshes of their own, and each method has one cutoff for them and the slab. Atoms count as bonded within 1.22 times the sum of their covalent radii plus 0.1 Å, and hollows of different stacking aren't told apart.", "search": "The learned potential PET-MAD began 18 scans and 40 guesses with the bonds half made, and refined the lowest, which it also tried at 24 other places. Another learned potential climbed from 32 copies of the lowest tops. DFT tried 3 of the lowest paths, and a lower one may exist. Moves between sites and conformers are taken to be faster than the step. One calculator jumped between all these structures, which is the likely cause of any warning on its trajectory's energy.", "known_errors": ["Against 15 barriers of small molecules on Ru, Rh, Ir and NiAl, derived from measurements (three are those of functionals that match molecular beams, one of them RPBE), the mean absolute error was 0.41 eV (46% of the mean size) in rev-vdW-DF2, 0.50 (55%) in r²SCAN+rVV10, 0.35 (39%) in optB88-vdW and 0.16 (18%) in RPBE. On average rev-vdW-DF2 put the 7 from the gas 0.56 eV (77%) too low, the 5 splittings on the surface 0.29 eV (31%) too low and the 3 recombinations 0.28 eV (22%) too high. In rev-vdW-DF2, 29 differences between them of over 0.2 eV (0.87 on average) were 58% off, and 86% had the right sign. So rev-vdW-DF2 missed our pass mark (0.2 eV and 25%, with differences under 50% off and 85% right in sign). RPBE met it. Trends between faces are barely tested. No measured case had a halogen, a precursor or a large ligand, or was on Mo or a silicide.", "In all 26 whole reactions that were checked against tabulated enthalpies (of metal halides, carbonyls and RuO₄), all four methods put the way from the gaseous precursor to the film too far uphill, by a mean 1.6 to 1.9 eV a molecule (47% to 57% of the mean size). Their spread doesn't show this error, and how it's shared among the steps is unknown.", "A random 162 steps were searched again on PET-MAD alone, about three times as hard and from another seed. In rev-vdW-DF2 its top was over 0.1 eV lower (about 14% of a typical barrier) in 24, and that much higher in 11. Only 10 of the lower ones were converged saddles that lead to the products, and those were at most 0.5 eV lower.", "As a test of the program alone, VASP made r²SCAN+rVV10 single points on the same structures for 1099 steps of smaller fragments without spin. Its barriers differed from our DFT code's by a mean 0.004 eV (0.6% of their mean size), and by at most 0.03."], "outcome": "The top is a saddle that was converged on DFT's forces, with a negative curvature along its mode. DFT relaxations from its two sides gave the structures before and after it. Those could stop at 0.05 eV/Å, so either may be a shelf and no true minimum.", "top_above_the_reactants_eV": {"rev-vdW-DF2": 0.57, "r²SCAN+rVV10": 0.62, "optB88-vdW": 0.53, "RPBE": 0.46, "range": "0.16 eV, 29% of their mean size (0.09 eV without RPBE)"}, "top_above_the_free_molecule_eV": {"rev-vdW-DF2": -4.8, "r²SCAN+rVV10": -5.2, "optB88-vdW": -4.75, "RPBE": -2.72, "range": "2.48 eV, 57% of their mean size (0.45 eV without RPBE)", "signs": "agree"}, "reaction_energy_eV": {"rev-vdW-DF2": 0.12, "r²SCAN+rVV10": 0.18, "optB88-vdW": 0.08, "RPBE": -0.21, "range": "0.39 eV, 264% of their mean size (0.10 eV without RPBE)", "signs": "differ, but only by RPBE's"}, "rates": {"about": "By transition-state theory, at kT/h over the highest in free energy of the top and the two sides, with no tunnelling, diffusion or count of equivalent paths. Where two fragments meet, a constant is per site, and is to be multiplied by both coverages. The adsorbate's atoms vibrate harmonically on a rigid slab, with imaginary modes and those under 50 cm⁻¹ raised to that, which understates the entropy of what is loosely bound.", "°C": [200, 300, 400], "forward": {"rev-vdW-DF2_zero_point_change_to_the_top_eV": -0.01, "rev-vdW-DF2_prefactor_over_the_top_at_300_°C_per_s": "3.6e+12", "log10_rate_constant_per_s": {"rev-vdW-DF2": [6.6, 7.6, 8.4], "r²SCAN+rVV10": [6.0, 7.2, 8.0], "optB88-vdW": [7.0, 8.0, 8.7], "RPBE": [7.8, 8.6, 9.2], "range": [1.8, 1.4, 1.2], "range_without_RPBE": [1.0, 0.8, 0.7]}}, "backward": {"rev-vdW-DF2_zero_point_change_to_the_top_eV": -0.01, "rev-vdW-DF2_prefactor_over_the_top_at_300_°C_per_s": "2.6e+12", "log10_rate_constant_per_s": {"rev-vdW-DF2": [7.8, 8.7, 9.2], "r²SCAN+rVV10": [7.8, 8.7, 9.2], "optB88-vdW": [7.8, 8.6, 9.2], "RPBE": [5.4, 6.7, 7.5], "range": [2.4, 2.0, 1.7], "range_without_RPBE": [0.0, 0.1, 0.0]}}, "from_the_gas": {"about": "Of an ideal gas that is trapped at every collision, and then either leaves or takes this step, on 15 sites a nm².", "collisions_per_site_and_s_at_10_Pa": [5500.0, 5000.0, 4600.0], "log10_chance_per_collision": {"rev-vdW-DF2": [0.0, 0.0, 0.0], "r²SCAN+rVV10": [0.0, 0.0, 0.0], "optB88-vdW": [0.0, 0.0, 0.0], "RPBE": [0.0, 0.0, 0.0], "range": [0.0, 0.0, 0.0], "range_without_RPBE": [0.0, 0.0, 0.0]}}}, "in_rev-vdW-DF2": {"apart": {"MoOCl3*": "Mo to 4 Mo; Cl to 3 Mo; Cl to 2 Mo (×2); O to 3 Mo", "MoCl3*": "Mo to 3 Mo; Cl to 2 Mo (×2)", "O*": "O to 3 Mo"}, "along_the_path": {"before": {"eV_against_the_top_on_the_structures_mesh": -0.13, "parting_Mo1–O5_Å": 2.24, "bonded": "Mo to 4 Mo; Cl to 3 Mo (×2); Cl to 1 Mo; O to 3 Mo"}, "top": {"eV_against_the_top_on_the_structures_mesh": 0.0, "parting_Mo1–O5_Å": 2.72, "bonded": "Mo to 3 Mo; Cl to 2 Mo (×2); Cl to 1 Mo; O to 3 Mo"}, "after": {"eV_against_the_top_on_the_structures_mesh": -1.04, "parting_Mo1–O5_Å": 3.69, "bonded": "Mo to 3 Mo; Cl to 3 Mo (×2); Cl to 2 Mo; O to 3 Mo"}}, "at_the_top": {"bonds_to_the_slab_Å": {"Mo1–Mo(s)": [2.45, 2.51, 2.97], "Cl2–Mo(s)": [2.55, 2.71], "Cl3–Mo(s)": [2.49], "Cl4–Mo(s)": [2.56, 2.63], "O5–Mo(s)": [2.02, 2.12, 2.13]}, "own_bonds_Å": {"Mo1–Cl2": 2.58, "Mo1–Cl3": 2.39, "Mo1–Cl4": 2.54}, "bader_charge_e": -2.11, "bader_charges_e": {"Mo1": 0.74, "Cl2": -0.6, "Cl3": -0.56, "Cl4": -0.58, "O5": -1.1}, "work_function_eV": {"clean": 4.84, "with_it": 4.51}, "d_band_centre_of_the_bonded_atoms_when_clean_eV": -0.21, "largest_move_of_a_slab_atom_Å": 0.17, "wavenumbers_cm-1": "35i 49 75 116 125 147 170 189 203 224 229 251 296 359 484", "structure_Å": "Mo1 0.00 0.00 2.07; Cl2 1.44 -2.12 2.28; Cl3 -1.84 -1.42 2.64; Cl4 -1.52 2.03 2.16; O5 1.34 2.23 1.29; Mo(s) -1.99 -1.12 0.17; Mo(s) 0.76 -1.13 0.03; Mo(s) -0.20 1.46 0.04; Mo(s) 1.69 -3.69 0.09; Mo(s) -2.95 1.52 0.02; Mo(s) 1.62 3.95 0.10; Mo(s) 2.67 1.38 0.03"}}, "notes": ["Past the top further bonds part, to give MoCl2* + Cl* + O*, so the path doesn't end at the equation's products, and any backward rate follows only from detailed balance."], "doubts": ["Some of these results are doubtful; see the notes after them."], "notes_on_the_results": {"doubts": ["On PET-MAD the molecule broke as it landed in 60 of 64 tries, so it probably also has a faster way to split than this one."]}, "run_times": ["a search for a fragment's poses with the learned potential PET-MAD (69 atoms): 358 s on 16 vCPUs (AMD EPYC).", "a search for a step's saddles with the learned potential PET-MAD (69 atoms): 811 s on 16 vCPUs (AMD EPYC).", "rev-vdW-DF2 search for a saddle and its ends in our DFT code, with the learned potential PET-MAD choosing the steps, 2 runs (69 atoms): 765 to 1,664 s each on 16 vCPUs (AMD EPYC, Intel Xeon).", "rev-vdW-DF2 relaxation of a slab in our DFT code (64 atoms): 29 s on 16 vCPUs (AMD EPYC).", "rev-vdW-DF2 single point on a slab in our DFT code, with a search for lower electronic states, 3 runs (64 to 69 atoms): 19 to 242 s each on 16 vCPUs (AMD EPYC).", "r²SCAN+rVV10 single point on a slab in our DFT code, with a search for lower electronic states, 2 runs (64 to 69 atoms): 115 to 123 s each on 16 vCPUs (AMD EPYC).", "optB88-vdW single point on a slab in our DFT code, with a search for lower electronic states, 2 runs (64 to 69 atoms): 37 to 46 s each on 16 vCPUs (AMD EPYC).", "RPBE single point on a slab in our DFT code, with a search for lower electronic states, 2 runs (64 to 69 atoms): 32 to 47 s each on 16 vCPUs (AMD EPYC).", "searches for saddles and their ends with a learned potential, and not DFT (69 atoms): 26 s on one shared H100.", "rev-vdW-DF2 force constants of an adsorbate by finite differences in our DFT code (69 atoms): 324 s on 16 vCPUs (AMD EPYC)."]}